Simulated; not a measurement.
{"formula": "Sr2Au6Ge3", "space_group": "P-62m", "property": "relaxed structure and formation energy", "method": {"name": "r²SCAN", "program": "dft", "known_error": "On alloys and other crystals with few anions or none in our tests, it missed measured formation enthalpies by 0.05 eV per atom and volumes by 1.5% on average. Its competing phases and elements may have used any of our builds. Put on one zero, their energies agreed within 0.13 meV per atom in nine of ten, but about one magnetic run in fifty ended in another state."}, "notes": ["A learned potential took the relaxation's first steps, and DFT finished it. No distortion of lower symmetry was looked for, except any that an order of spins or orbitals brings, so the crystal may be unstable against one.", "The values with spin–orbit coupling rest on a further run, with no atom moved. All the others leave it out.", "The hull is built from a list of measured and predicted phases of these elements, in the same method. Most of those were relaxed by a learned potential and then loosely by DFT, which in a few left the potential's cell as it was.", "In our tests the cohesive energies of 22 transition metals missed by 0.4 eV per atom on average, and a compound carries its elements' errors in proportion.", "The states at the Fermi level are averaged over about 0.1 eV.", "A label such as Au1 counts that element's sites, in the structure's order.", "The formation energy is relative to fcc Sr (ferromagnetic in r²SCAN, unlike the real metal; the moments lower that metal by about 8 meV per Sr atom), fcc Au and diamond Ge.", "Our list of phases has no other structure of this formula, so none was compared."], "values": {"formation_energy_eV_per_atom": -0.481, "energy_above_hull_meV_per_atom": 23, "cohesive_energy_eV_per_atom": 3.73, "band_gap_eV": 0.0, "states_at_fermi_level_per_eV_per_atom": 0.42, "unenhanced_sommerfeld_coefficient_mJ_per_K2_per_mol_of_atoms": 0.99, "density_g_per_cm3": 10.91, "volume_Å3_per_atom": 21.79, "magnetic_order": "none", "formation_energy_with_spin_orbit_eV_per_atom": -0.485, "band_gap_with_spin_orbit_eV": 0.0, "states_at_fermi_level_with_spin_orbit_per_eV_per_atom": 0.42, "dimensions_of_bonding": 3, "is_polar": false, "nearest_neighbours_Å": {"Au–Ge": 2.53, "Sr–Au": 3.22}, "neighbours": {"Sr": "9 Au (3 at 3.22 and 6 at 3.49 Å) and 6 Ge at 3.39 Å", "Au1": "2 Ge at 2.53 Å (126° apart), 6 Au (2 at 2.81 and 4 at 3.16 Å) and 2 Sr at 3.22 Å", "Au2": "3 Ge (1 at 2.55 and 2 at 2.65 Å), 4 Au at 3.16 Å and 4 Sr at 3.49 Å", "Ge": "5 Au (2 at 2.53, 1 at 2.55 and 2 at 2.65 Å) and 4 Sr at 3.39 Å"}, "lowest_mixture_of_other_formulas": [{"formula": "SrAu3Ge", "space_group": "P4/nmm", "share_of_atoms": 0.909, "formation_energy_eV_per_atom": -0.554, "structure_is_from": "the Materials Project"}, {"formula": "Ge", "share_of_atoms": 0.091}], "energy_above_that_mixture_meV_per_atom": 23}, "structure": {"cell": {"a": 7.833, "c": 4.512}, "sites": [["Sr", "2c", "1/3", "2/3", 0], ["Au", "3f", 0.2071, 0, 0], ["Au", "3g", 0.6793, 0, 0.5], ["Ge", "3g", 0.3534, 0, 0.5]], "relaxed_in": "r²SCAN", "before_relaxation": {"source": "a calculated one from the Alexandria database", "space_group": "P-62m", "cell": {"a": 7.894, "c": 4.615}, "sites": [["Sr", "2c", "1/3", "2/3", 0], ["Au", "3f", 0.2099, 0, 0], ["Au", "3g", 0.6765, 0, 0.5], ["Ge", "3g", 0.3502, 0, 0.5]]}}, "notes_on_the_results": {"notes": ["The relaxed crystal is itself among the listed phases, one from Alexandria.", "No lower state came from starting with parallel or opposed spins."]}, "run_times": {"relaxation_and_ground_state": ["The learned potential PET-MAD, first guess at the structure, which DFT may not use (11 atoms): 10 s on 4 vCPUs (Intel Xeon).", "r²SCAN single point, 7 runs (11 atoms): from 17 s (200 k-points, light settings) to 33 s (539 k-points) on 4 vCPUs (AMD EPYC), summing to 3.0 min.", "r²SCAN single point, 5 runs (spin-polarised, light settings): from 17 s (11 atoms, 200 k-points) to 52 s (22 atoms, 144 k-points) on 16 vCPUs (AMD EPYC), summing to 2.9 min.", "r²SCAN relaxation, 2 runs (11 atoms, 5 steps): 12 s (200 k-points) and 17 s (539 k-points) on 16 vCPUs (AMD EPYC).", "r²SCAN single point with band energies (11 atoms, 225 k-points, bands at 116 k-points): 19 s on 16 vCPUs (AMD EPYC).", "r²SCAN single point with density of states (11 atoms, 112 k-points, 896-point k-mesh for the density of states): 35 s on 4 vCPUs (AMD EPYC).", "r²SCAN+SOC single point with density of states (11 atoms, 112 k-points, 896-point k-mesh for the density of states): 34 s on 16 vCPUs (AMD EPYC).", "Together these used 83 vCPU-minutes."]}}